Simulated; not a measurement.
{"formula": "Ba3Fe2HfO9", "space_group": "P-3m1", "property": "electric field gradients and quadrupole couplings", "method": {"name": "r²SCAN+U (U = 2.5 eV on Fe)", "program": "dft", "known_error": "In our tests on 74 crystals, none a known magnet or with a U, 83 quadrupole couplings lay typically 10% from the measured ones, but small ones can be far off, and in four salts with nearly degenerate d orbitals Fe's Mössbauer splittings were mostly 1.6 to 3 times too large."}, "notes": ["The gradients are for atoms at rest. Vzz is the tensor's principal value of largest size. A coupling is the size of eQVzz/h, for the isotope's tabulated quadrupole moment Q (Stone, IAEA, INDC(NDS)-0833, 2021). A site's number counts its element's sites in the structure's order.", "Spin–orbit coupling is left out, which can move the gradients at and beside Hf. In our tests it moved some heavy elements' by next to nothing, and Bi's in Bi₂Se₃ by over half.", "The gradients are those of the magnetic state, whose order, uneven filling of the orbitals or slight distortion can give a site a gradient or an asymmetry that the structure's symmetry forbids. Where it makes a site's atoms differ, the largest is given. An NQR line leaves out the hyperfine field of that order, which would split it.", "The remaining notes are on the crystal's structure and ground state.", "r²SCAN+U can choose the wrong magnetic order, or give one to a crystal that really has none."], "caution": "Some of these results are doubtful; see the notes after them.", "structure": {"cell": {"a": 5.7, "c": 6.978}, "sites": [["Ba", "1a", 0, 0, 0], ["Ba", "2d", "1/3", "2/3", 0.3255], ["Fe", "2d", "1/3", "2/3", 0.8343], ["Hf", "1b", 0, 0, 0.5], ["O", "3e", 0.5, 0, 0], ["O", "6i", 0.1711, 0.8289, 0.673]], "relaxed_in": "r²SCAN+U (U = 2.5 eV on Fe)", "starting_structure": "a calculated one from the Alexandria database"}, "values": {"sites": {"Ba1": {"Vzz_1e21_V_per_m2": 1.41, "asymmetry": 0.0, "isotope": "137Ba", "quadrupole_coupling_size_MHz": 8.07, "highest_NQR_line_MHz": 4.04}, "Ba2": {"Vzz_1e21_V_per_m2": -0.57, "asymmetry": 0.0, "isotope": "137Ba", "quadrupole_coupling_size_MHz": 3.23, "highest_NQR_line_MHz": 1.61}, "Fe": {"Vzz_1e21_V_per_m2": 0.27, "asymmetry": 0.0}, "Hf": {"Vzz_1e21_V_per_m2": -1.75, "asymmetry": 0.0, "isotope": "177Hf", "quadrupole_coupling_size_MHz": 142, "highest_NQR_line_MHz": 30.5}, "O1": {"Vzz_1e21_V_per_m2": 15.6, "asymmetry": 0.02, "Vzz_axis": "towards a neighbouring Fe", "isotope": "17O", "quadrupole_coupling_size_MHz": 9.68, "highest_NQR_line_MHz": 2.9}, "O2": {"Vzz_1e21_V_per_m2": 6.76, "asymmetry": 0.0, "Vzz_axis": "along its bonds to Fe and Hf", "isotope": "17O", "quadrupole_coupling_size_MHz": 4.18, "highest_NQR_line_MHz": 1.25}}}, "ground_state": {"method": "r²SCAN+U", "program": "dft", "energy_above_hull_meV_per_atom": 46, "magnetic_order": "ferromagnetic"}, "notes_on_the_results": {"notes": ["By Löwdin's projections, O1's p orbital along the axis of Vzz holds 1.43 electrons, and the two across it 1.76 each on average; O2's p orbital along the axis of Vzz holds 1.57 electrons, and the two across it 1.71 each on average. These counts move charge from anions to cations, so they compare only between sites with like neighbours, and to about 0.03 electron. In our tests such counts followed large changes of a gradient, but not always those of about 10%.", "At Ba1, Ba2, Fe and Hf, a coarser mesh of k-points may change the gradient by up to a quarter, or by 0.04 × 10²¹ V/m² where it is small.", "The remaining notes are on the crystal's structure and ground state.", "The Fe ions lie on a symmetry axis and, by a rough count from the net moment, may have their d level partly filled, and no run started from a Jahn–Teller distortion that alternates from ion to ion. So r²SCAN+U could have missed a gap that needs such a distortion, or an order of the orbitals or charges.", "The electrons with a U may settle in several states, and this is the lowest that a search found in this cell.", "The crystal comes out as a metal with its U, which suits insulators: a U favours moments, and an order of charges or orbitals that would open a gap can be missed."]}, "run_times": {"this_property": ["r²SCAN+U single point with electric field gradients, 2 runs (15 atoms, spin-polarised): 24 s (525 k-points) and 36 s (972 k-points) on 16 vCPUs (AMD EPYC).", "r²SCAN+U single point (15 atoms, 486 k-points, spin-polarised): 32 s on 16 vCPUs (AMD EPYC).", "Together these used 25 vCPU-minutes."]}}